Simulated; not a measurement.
{"material": "amorphous Ga₄₆Zn₃₇W₁₇ oxide", "nominal_atomic_percent": {"Ga": 17.9, "O": 61.09, "W": 6.61, "Zn": 14.4}, "how_its_cells_were_made": "The learned potential PET-MAD-S 1.6 cooled 6 melts of about 101 atoms (starting temperature 2800 to 3600 K) at 62 to 79 K/ps, with its pressure corrected to DFT's, to 45% of their starting temperature, and then to 300 K in a few ps. VASP, in r²SCAN+rVV10 without spin, then relaxed each glass's atoms and volume at 0 K. Springs kept the hot anions from pairing. So fast a quench leaves more disorder than a real glass has, and the composition may really crystallise or unmix.", "cell": "Number 2 of 6. One cell's values scatter about the glass's.", "atoms_in_the_cell": {"Ga": 18, "O": 60, "W": 6, "Zn": 15}, "structure": {"method": "A learned potential's quench, last relaxed in r²SCAN+rVV10 by our DFT code.", "cubic_cell_side_angstrom": 10.741, "positions_angstrom": {"Ga": [[7.29, 4.04, 9.4], [8.29, 4.01, 4.32], [5.32, 2.3, 4.78], [2.56, 2.07, 5.57], [2.6, 5.7, 8.86], [0.5, 0.01, 9.92], [5.6, 6.26, 9.18], [1.42, 10.18, 2.18], [4.34, 1.02, 7.87], [8.4, 7.19, 10.5], [10.08, 5.93, 6.05], [10.01, 0.59, 4.94], [10.36, 4.94, 9.16], [0.21, 7.85, 8.5], [4.07, 7.34, 6.63], [7.51, 1.79, 6.77], [6.13, 3.71, 1.87], [1.64, 9.92, 6.79]], "O": [[1.67, 3.37, 6.59], [10.01, 6.73, 9.64], [6.3, 4.94, 7.91], [1.57, 1.31, 2.2], [5.6, 10.06, 4.72], [7.77, 2.53, 8.45], [10.14, 3.74, 4.31], [1.37, 4.48, 9.36], [7.7, 10.67, 7.53], [0.94, 1.65, 4.73], [0.58, 1.65, 9.08], [3.36, 3.43, 1.18], [6.32, 10.54, 10.58], [8.99, 6.42, 1.46], [4.12, 0.02, 1.66], [3.69, 1.18, 4.38], [9.09, 4.01, 10.12], [2.94, 8.69, 6.06], [6.27, 8.04, 3.02], [9.33, 1.67, 6.28], [4.13, 5.44, 9.84], [3.31, 5.71, 7.15], [7.11, 2.92, 5.2], [9.7, 1.4, 3.16], [10.42, 9.64, 2.56], [7.61, 8.43, 9.2], [4.94, 5.16, 2.24], [8.67, 8.03, 3.9], [3.92, 2.82, 8.46], [5.41, 2.42, 2.92], [0.26, 9.87, 5.57], [7.08, 5.94, 10.19], [7.24, 8.28, 6.34], [9.96, 4.66, 7.39], [8.39, 10.29, 4.89], [2.43, 9.16, 3.31], [5.3, 7.62, 8.02], [6.19, 3.37, 0.06], [2.29, 6.1, 1.06], [9.92, 7.51, 7.02], [4.22, 8.49, 10.7], [8.41, 5.6, 5.28], [5.6, 1.6, 6.6], [0.99, 6.22, 5.35], [8.86, 8.68, 0.79], [1.91, 7.38, 9.03], [10.69, 3.5, 1.56], [7.25, 10.54, 2.45], [3.15, 6.17, 3.67], [1.5, 9.69, 0.38], [0.64, 9.63, 8.37], [2.71, 0.7, 6.93], [5.15, 10.06, 8.06], [9.55, 0.48, 10.5], [3.64, 0.56, 9.69], [0.43, 7.1, 2.73], [4.0, 3.53, 5.41], [7.76, 4.13, 2.57], [1.95, 3.88, 3.31], [5.25, 6.56, 5.46]], "W": [[6.75, 9.2, 7.84], [0.32, 2.55, 3.01], [7.02, 9.48, 3.82], [3.01, 4.97, 2.21], [9.68, 7.96, 2.4], [4.59, 10.24, 0.04]], "Zn": [[1.73, 7.59, 4.21], [10.54, 3.11, 6.33], [6.91, 6.19, 6.31], [4.71, 4.09, 7.11], [8.11, 10.48, 0.66], [5.17, 6.6, 3.58], [3.68, 9.98, 4.49], [9.4, 2.0, 9.34], [4.32, 3.47, 10.23], [9.29, 8.84, 5.85], [3.59, 1.77, 2.43], [9.12, 4.54, 1.28], [2.35, 7.91, 0.13], [1.93, 2.77, 8.48], [2.4, 4.91, 5.46]]}}, "density": {"method": "The volume that VASP's r²SCAN+rVV10 gave after the learned potential's quench.", "known_error": "It was 4% from the measured density (root mean square) in 45 oxide glasses and dense films.", "g_per_cm3": 5.76}, "thermal_conductivity": {"method": "Calculated by the harmonic theory of Allen and Feldman, in r²SCAN+rVV10 without spin, by our plane-wave PAW DFT code. That relaxed the cell's atoms again at its volume, to 0.003 eV/Å, and found its force constants by perturbation theory, at 500 eV and Γ. They were interpolated to 4×4×4 wavevectors, with the long-ranged forces of the Born charges. A mode's diffusivity sums its couplings to the others by the heat flux, and we gave that sum's delta function a Gaussian's standard deviation of 1 meV, which is four spacings of the lower half of the modes. The modes have Bose–Einstein statistics, and the structure is frozen at every temperature. Anharmonicity, the long free paths of sound waves, any electrons' heat and a film's interfaces are left out.", "known_error": "It usually reads low, and it failed its check on films. For about 55 bulk oxide glasses at room temperature, it gave a median 0.8 of the measured value, and 0.65 to 1.1 for eight in ten. About a quarter of those were measured as diffusivities, which we multiplied by our own heat capacities. For 19 oxide and nitride films the median was 0.8 too, but that range was 0.5 to 1.6, and it predicted the changes between one laboratory's films no better than assuming none. In–Zn and In–Ga–Zn oxides read 0.45 to 0.75, and no oxide of Hf or Zr could be checked. Other temperatures are nearly unchecked, and the cold values can be much lower still, as Si₃N₄'s was at 100 K.", "at_300_k_w_per_m_k": 0.729, "along_x_y_and_z_at_300_k_w_per_m_k": [0.81, 0.72, 0.658], "by_temperature_w_per_m_k": {"100 K": 0.426, "150 K": 0.552, "200 K": 0.633, "250 K": 0.689, "300 K": 0.729, "400 K": 0.779, "500 K": 0.807, "600 K": 0.824}}, "dielectric_response": {"method": "Perturbation theory in r²SCAN+rVV10 by our DFT code, on a shifted 2×2×2 mesh, with the ions' part from the harmonic modes at Γ. One soft mode can dominate that part in a cell.", "known_error": "These weren't themselves checked against measurements. In 356 oxide cells both constants were a median 2% above those of a method in VASP, whose static constant erred by about 25% against measured oxides. That one was 1.6 to 1.8 times too high for five of nine films with much La or Zr, and only 0.4 to 0.6 of the four highest measured constants, those of Nb₂O₅, SrTa₂O₆, LaLuO₃ and a bismuth borate.", "electronic_dielectric_constant": 3.77, "static_dielectric_constant": 11.0, "mean_born_charges_e": {"Ga": 2.98, "O": -1.97, "W": 5.2, "Zn": 2.22}}, "run_times": ["r²SCAN+rVV10 relaxation, perturbation theory with a field and Allen–Feldman sums in our DFT code (99 atoms): 564 s on 16 vCPUs (AMD EPYC)."]}